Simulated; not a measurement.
{"film": "borophosphosilicate glass with three B and two P to 14 Si", "guest": "Pt", "method": "Plane-wave PAW DFT in our DFT code, at Γ, in fixed periodic cells with one added atom of the guest. Many starts were proposed by a learned potential, and r²SCAN found every structure here, with a cutoff of 330 eV, coarse grids and a held total spin. Energies are single points at those structures, with a free spin and the program's search for lower electronic states, in r²SCAN, r²SCAN+rVV10 and PBEsol at 570 eV, and in HSE06 and DD-PBE0 at 510 eV. (The cutoffs are smooth, and the program's warnings quote their upper ends, 10% higher.) Another method may prefer another site, spin or path than r²SCAN's. DD-PBE0 is PBE0 with 1/ε∞ of exact exchange, here 0.46. A full shell with a wide gap was tested for a magnetic state only in r²SCAN. There is no spin–orbit coupling, and no thermal or zero-point term. A cell's highest filled and lowest empty Kohn–Sham levels are given where they lie at the guest, shifted for its images, which can put them outside the gap.", "cells": "The film is modelled by 5 periodic cells, with no surface, which were chosen from 12 for a low energy and a wide gap. Each was built from chosen groups, with no dangling bond, by Wooten, Winer and Weaire's bond switching on our own rough springs, at a chosen 2.18 g/cm³, so its chemistry is assumed, and a deposited film has more defects. The learned potential PET-MAD-S 1.6 then relaxed each, with or without a brief anneal, and kept whichever of 40 or more local disturbances lowered it, and r²SCAN+rVV10 relaxed it to zero stress. This record uses 2 of them.", "check_against_measurements": "We found no measured energy of solution or charge level to check these against. Ten ions' bonds in silica, two silicate glasses and As₂Se₃ were a mean of 3.7% from those in X-ray absorption, and mostly too long, which missed our mark of 3%. The measured ions have compensating charges nearby, which these lack, and six are in a glass of another composition.", "known_errors": "Cells scatter by a median 0.14 eV, and in 10 trials another seed's first search moved the stablest energy by a mean of 0.15 eV (each about 6% of a typical one), and at worst by 0.65 eV. In cells four times as large, 9 energies at charge +1 moved by a mean of 0.02 eV (about 1%), 16 at +2 by 0.10 eV (2%), and 10 at higher charges by 0.25 eV (5%), and at worst by 0.53 eV. About a tenth of charged sites have a potential that is centred away from the guest, and can be further off. VASP's r²SCAN, at the same structures, differed from 21 energies of solution by a mean of 0.04 eV (1.5%). A search twice as hard found a site over 0.1 eV lower for 16 of 81 charges, and ended that much higher for 3. Real films have rarer and deeper sites, and other defects, than a few small cells do, and their density may differ.", "film_alone": {"atoms_in_a_cell": {"Si": 28, "B": 6, "P": 4, "O": 75}, "density_g_per_cm3": 2.26, "r²SCAN_permittivity_at_Γ_as_a_median_of_three_cells": {"static": 3.95, "optical": 2.19}, "gap_at_Γ_eV": {"r²SCAN": 5.89, "r²SCAN+rVV10": 5.76, "PBEsol": 5.25, "HSE06": 7.01, "DD-PBE0": 9.91}}, "definitions": "An energy of solution is that of moving one atom from its own crystal (fcc Pt, relaxed in each semilocal method on a dense mesh), or from the vacuum, to the lowest site found in a cell. Any electrons go to or from the middle of that method's gap. A real contact sets another Fermi level, and each eV higher adds the charge × 1 eV, so a negative energy needn't mean that the metal dissolves. A charge is the whole cell's, and needn't be the guest's oxidation state. Its images are corrected by Kumagai and Oba's scheme. Charges from −1 to +3 were tried. A learned potential relaxed over 100 starts in a cell, in its voids and its bonds, and at each charge r²SCAN relaxed the lowest few and some others. In cell 1 r²SCAN also started from low sites found there for Co. The guest replaces no atom, so a slow reaction with the film could end lower. A charge has values only if r²SCAN leaves no loose electron, hole or spin in the film in at least half of the cells, though the film's own bonds may take up or give a pair of electrons. A level under 0 or over the gap lies in a band. Two of the film's atoms count as bonded up to 0.33 Å over their covalent radii's sum, unless both are Si, Ge, B or P and they share two or more N, O or C neighbours. A bond is listed as broken or made only if their distance also changes by over 0.5 Å, and a metal's contacts with metals, Si or Ge aren't listed.", "stablest_charge_at_mid-gap": {"r²SCAN": "0", "r²SCAN+rVV10": "0", "PBEsol": "0", "HSE06": "0", "DD-PBE0": "+1"}, "its_mean_energy_of_solution_eV": {"from_its_crystal": {"r²SCAN": 3.0, "r²SCAN+rVV10": 3.02, "PBEsol": 3.13}, "from_the_free_atom": {"r²SCAN": -2.67, "r²SCAN+rVV10": -3.09, "PBEsol": -3.28, "HSE06": -1.92, "DD-PBE0": -2.15}}, "references'_moments_μB": {"the_free_atom": 2.0}, "mean_charge_levels_over_the_valence_edge_eV": {"r²SCAN": {"+3/+2": -1.32, "+2/+1": 0.57, "+1/0": 2.24, "0/−1": 4.25}, "r²SCAN+rVV10": {"+3/+2": -1.3, "+2/+1": 0.6, "+1/0": 2.2, "0/−1": 4.27}, "PBEsol": {"+3/+2": -1.54, "+2/+1": 0.81, "+1/0": 1.6, "0/−1": 4.12}, "HSE06": {"+3/+2": -0.83, "+2/+1": 1.42, "+1/0": 3.33, "0/−1": 5.16}, "DD-PBE0": {"+3/+2": 0.57, "+2/+1": 3.04, "+1/0": 5.53, "0/−1": 6.98}}, "methods_agree_on": {"the_stablest_charge": false, "the_sign_from_its_crystal": true, "the_sign_from_the_free_atom": true}, "by_charge": {"0": {"mean_from_its_crystal_eV": {"r²SCAN": 3.0, "r²SCAN+rVV10": 3.02, "PBEsol": 3.13}, "mean_from_the_free_atom_eV": {"r²SCAN": -2.67, "r²SCAN+rVV10": -3.09, "PBEsol": -3.28, "HSE06": -1.92, "DD-PBE0": -1.58}, "r²SCAN_lowest_sites": {"cell 1": {"film's_bonds_changed": {"broken": {"Si–O": 1}}, "neighbours_Å": "O 1.95, O 2.06, Si 2.19", "guest's_Bader_charge_e": -0.13, "cell's_moment_μB": 0, "highest_filled_level": {"over_the_film's_valence_edge_eV": 2.08, "share_on_the_guest": 0.72}, "lowest_empty_level": {"over_the_film's_valence_edge_eV": 5.5, "share_on_the_guest": 0.41}}, "cell 2": {"film's_bonds_changed": "none", "neighbours_Å": "O 2.00, O 2.04, B 2.21, Si 2.39", "guest's_Bader_charge_e": -0.09, "cell's_moment_μB": 0, "highest_filled_level": {"over_the_film's_valence_edge_eV": 1.57, "share_on_the_guest": 0.77}, "atoms_within_3.6_Å_of_the_guest_xyz": "O -0.72 1.45 1.17; O 0.73 -1.48 -1.20; B 0.11 -0.61 -2.12; Si -0.12 -2.38 0.04; O 0.93 0.29 -2.78; O -0.21 -2.46 1.69; P -1.06 1.14 2.60; O -1.06 -1.05 -2.72; O -0.38 -0.15 3.14; O -1.60 -2.77 -0.58; O 0.91 2.86 -1.93; O 2.52 -2.45 0.77"}}}, "+1": {"mean_from_its_crystal_eV": {"r²SCAN": 3.71, "r²SCAN+rVV10": 3.7, "PBEsol": 4.16}, "mean_from_the_free_atom_eV": {"r²SCAN": -1.96, "r²SCAN+rVV10": -2.41, "PBEsol": -2.26, "HSE06": -1.74, "DD-PBE0": -2.15}, "r²SCAN_lowest_sites": {"cell 1": {"charge_correction_in_that_eV": 0.38, "film's_bonds_changed": "none", "neighbours_Å": "O 2.03, O 2.05, O 2.41", "guest's_Bader_charge_e": 0.62, "cell's_moment_μB": 1.0, "guest's_Hirshfeld_moment_μB": 0.84, "highest_filled_level": {"over_the_film's_valence_edge_eV": 1.21, "share_on_the_guest": 0.81}, "lowest_empty_level": {"over_the_film's_valence_edge_eV": 2.67, "share_on_the_guest": 0.77}, "atoms_within_3.6_Å_of_the_guest_xyz": "O -0.37 1.50 -1.33; O 0.48 -1.56 1.24; O -1.74 -1.41 -0.89; O 0.47 -1.94 -2.34; O 2.91 1.07 -0.10; Si -1.10 -1.66 -2.39; P 0.30 -3.04 1.16; O 2.73 -1.37 -1.19; Si -2.35 -2.54 0.13; P -0.92 2.59 -2.15"}, "cell 2": {"charge_correction_in_that_eV": 0.38, "film's_bonds_changed": "none", "neighbours_Å": "O 2.06, O 2.17, O 2.28", "guest's_Bader_charge_e": 0.58, "cell's_moment_μB": 1.0, "guest's_Hirshfeld_moment_μB": 0.81, "highest_filled_level": {"over_the_film's_valence_edge_eV": 0.82, "share_on_the_guest": 0.85}, "lowest_empty_level": {"over_the_film's_valence_edge_eV": 2.64, "share_on_the_guest": 0.75}}}}, "+2": {"mean_from_its_crystal_eV": {"r²SCAN": 6.08, "r²SCAN+rVV10": 5.99, "PBEsol": 5.98}, "mean_from_the_free_atom_eV": {"r²SCAN": 0.41, "r²SCAN+rVV10": -0.12, "PBEsol": -0.44, "HSE06": 0.34, "DD-PBE0": -0.23}, "r²SCAN_lowest_sites": {"cell 1": {"charge_correction_in_that_eV": 1.43, "film's_bonds_changed": {"made": {"B–O": 1}}, "neighbours_Å": "O 1.98, O 2.02, O 2.09, O 2.13", "guest's_Bader_charge_e": 0.96, "cell's_moment_μB": 0, "lowest_empty_level": {"over_the_film's_valence_edge_eV": 1.54, "share_on_the_guest": 0.58}, "atoms_within_3.6_Å_of_the_guest_xyz": "O 1.53 -0.85 0.91; O -0.81 0.90 1.61; O 0.73 -0.73 -1.82; O -1.77 0.97 -0.68; Si -2.33 0.83 0.91; Si 1.16 0.73 -2.53; B 0.19 1.76 2.48; P 2.09 -0.33 2.23; O -0.21 1.55 -2.68; O 2.23 1.49 -1.61; O 1.26 0.81 2.83; Si -1.56 2.02 -1.95; O -3.04 -0.61 0.83; O 0.81 2.85 1.60; Si 0.82 -2.36 -2.26; O -0.15 -3.14 -1.24"}, "cell 2": {"charge_correction_in_that_eV": 1.58, "film's_bonds_changed": "none", "neighbours_Å": "O 2.00, O 2.02, O 2.07, O 2.19", "guest's_Bader_charge_e": 1.02, "cell's_moment_μB": 0, "highest_filled_level": {"over_the_film's_valence_edge_eV": -1.44, "share_on_the_guest": 0.66}, "lowest_empty_level": {"over_the_film's_valence_edge_eV": 1.02, "share_on_the_guest": 0.6}}}}, "+3": {"mean_from_its_crystal_eV": {"r²SCAN": 10.34, "r²SCAN+rVV10": 10.17, "PBEsol": 10.14}, "mean_from_the_free_atom_eV": {"r²SCAN": 4.68, "r²SCAN+rVV10": 4.06, "PBEsol": 3.73, "HSE06": 4.68, "DD-PBE0": 4.16}, "r²SCAN_lowest_sites": {"cell 1": {"charge_correction_in_that_eV": 3.25, "film's_bonds_changed": {"broken": {"Si–O": 1}, "made": {"Si–O": 1}}, "neighbours_Å": "O 1.87, O 2.00, O 2.12, O 2.12", "guest's_Bader_charge_e": 1.3, "cell's_moment_μB": 1.0, "guest's_Hirshfeld_moment_μB": 0.45, "lowest_empty_level": {"over_the_film's_valence_edge_eV": -1.79, "share_on_the_guest": 0.43}, "atoms_within_3.6_Å_of_the_guest_xyz": "O -0.07 -1.67 -0.83; O 1.00 0.84 -1.51; O -0.20 1.98 0.74; O -0.93 -1.05 1.59; O -2.34 1.34 -0.51; Si -1.38 2.57 -0.30; B -0.49 -2.44 1.55; B 0.41 -2.23 -2.03; P 0.59 2.02 -2.39; O 0.81 -2.72 1.53; Si 1.03 2.51 1.80; O 2.92 -1.16 1.15; P -2.09 -0.35 2.62; O -0.57 2.84 -1.71; O -1.86 1.08 2.63; O 1.27 1.39 2.94"}, "cell 2": {"charge_correction_in_that_eV": 3.17, "film's_bonds_changed": {"broken": {"Si–O": 2}, "made": {"Si–O": 2}}, "neighbours_Å": "O 1.88, O 1.90, O 2.06, O 2.19", "guest's_Bader_charge_e": 1.24, "cell's_moment_μB": 1.0, "guest's_Hirshfeld_moment_μB": 0.49, "highest_filled_level": {"over_the_film's_valence_edge_eV": -2.25, "share_on_the_guest": 0.4}, "lowest_empty_level": {"over_the_film's_valence_edge_eV": -1.04, "share_on_the_guest": 0.48}}}}}, "run_times": ["the guest's starting places, by geometry alone, 2 runs: 10 to 12 s each on 4 vCPUs (AMD EPYC 9755).", "relaxations with a learned potential, and not DFT, 20 runs (114 atoms): 3 to 33 s each on one shared H100.", "relaxations at each charge, in r²SCAN at the searches' cutoff, in our DFT code, 2 runs (114 atoms): 288 to 321 s each on one H100.", "relaxations at each charge, in r²SCAN at the searches' cutoff, in our DFT code, 6 runs (114 atoms): 133 to 2,145 s each on 4 vCPUs (AMD EPYC 9755).", "single points in r²SCAN, then r²SCAN+rVV10, then PBEsol, with the search for lower states, in our DFT code, 12 runs (113 to 114 atoms): 68 to 328 s each on 8 vCPUs (AMD EPYC, AMD EPYC 9755, Intel Xeon).", "single points in HSE06, then DD-PBE0, with the search for lower states, in our DFT code, 2 runs (113 atoms): 15 to 17 s each on one H200.", "relaxations of the film with the guest taken out, in r²SCAN at the searches' cutoff, in our DFT code, 2 runs (113 atoms): 922 to 1,043 s each on 4 vCPUs (AMD EPYC 9755).", "single points in r²SCAN, with the search for lower states, in our DFT code, 2 runs (113 atoms): 142 to 213 s each on 8 vCPUs (AMD EPYC 9755).", "single points in HSE06, then DD-PBE0, with the search for lower states, in our DFT code, 10 runs (114 atoms): 29 to 53 s each on one H100.", "the free atom in r²SCAN, in our DFT code (1 atoms): 597 s on 8 vCPUs (Intel Xeon).", "the free atom in r²SCAN+rVV10, in our DFT code (1 atoms): 1,055 s on 8 vCPUs (Intel Xeon).", "the free atom in PBEsol, in our DFT code (1 atoms): 42 s on 8 vCPUs (AMD EPYC).", "the free atom in HSE06, in our DFT code (1 atoms): 280 s on 8 vCPUs (Intel Xeon).", "the free atom in DD-PBE0, in our DFT code (1 atoms): 187 s on 8 vCPUs (AMD EPYC 9755).", "the guest's own crystal, relaxed in r²SCAN, in our DFT code (1 atoms): 18 s on 8 vCPUs (Intel Xeon).", "the guest's own crystal, relaxed in r²SCAN+rVV10, in our DFT code (1 atoms): 19 s on 8 vCPUs (Intel Xeon).", "the guest's own crystal, relaxed in PBEsol, in our DFT code (1 atoms): 13 s on 8 vCPUs (Intel Xeon)."]}